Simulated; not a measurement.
{"formula": "C16H11Cl2NOS", "space_group": "P-1", "property": "spin–orbit splittings at the band edges", "method": {"name": "r²SCAN with spin–orbit coupling", "program": "dft", "known_error": "In our tests on 11 semiconductors with no atom heavier than tellurium, r²SCAN's split-off energies were typically 5% under the measured ones (in Carrier and Wei, arXiv:cond-mat/0403409), while its gaps are usually too narrow, and its spin splittings have had only one test against measurement (Sakano et al., arXiv:1205.3005)."}, "notes": ["The bands, and so the gap, were made self-consistent with spin–orbit coupling, with no atom moved.", "The crystal has an inversion, which with time reversal keeps every level twofold, so no band's spins are split.", "Coordinates of k are in the reciprocal axes of the conventional cell.", "The remaining notes are on the crystal's structure and ground state.", "In a crystal of molecules, the gap in r²SCAN+rVV10 was typically 35 to 45% narrower than by G₀W₀ in our tests."], "structure": {"cell": {"a": 7.854, "b": 9.338, "c": 9.854, "alpha": 89.89, "beta": 76.86, "gamma": 83.05}, "sites": [["C", "2i", -0.0026, 0.1359, 0.1326], ["C", "2i", 0.0032, 1.0007, 0.8126], ["C", "2i", 0.1541, 0.7922, 0.9002], ["C", "2i", 0.1551, 0.0685, 0.7902], ["C", "2i", 0.2, 0.5888, 0.0619], ["C", "2i", 0.2564, 0.4335, 0.6021], ["C", "2i", 0.2825, 0.311, 0.5166], ["C", "2i", 0.307, 0.9968, 0.8205], ["C", "2i", 0.3083, 0.8581, 0.8733], ["C", "2i", 0.3143, 0.5986, 0.2776], ["C", "2i", 0.3322, 0.6439, 0.1279], ["C", "2i", 0.3889, 0.4593, 0.6676], ["C", "2i", 0.4346, 0.2141, 0.4987], ["C", "2i", 0.4384, 0.7585, 0.4303], ["C", "2i", 0.4553, 0.6348, 0.3467], ["C", "2i", 0.4698, 0.708, 0.0597], ["H", "2i", 0.0434, 0.6027, 0.9299], ["H", "2i", 0.1162, 0.9453, 0.2113], ["H", "2i", 0.1161, 0.1884, 0.1135], ["H", "2i", 0.1561, 0.176, 0.7487], ["H", "2i", 0.1359, 0.5074, 0.616], ["H", "2i", 0.1847, 0.6452, 0.3383], ["H", "2i", 0.3123, 0.4819, 0.278], ["H", "2i", 0.3731, 0.5564, 0.7317], ["H", "2i", 0.4281, 0.0462, 0.8014], ["H", "2i", 0.4526, 0.1181, 0.4335], ["H", "2i", 0.426, 0.2767, 0.8876], ["O", "2i", 0.1409, 0.4762, 0.1071], ["N", "2i", 0.1432, 0.653, 0.9537], ["S", "2i", 0.4861, 0.2328, 0.1114], ["Cl", "2i", 0.1209, 0.2738, 0.4324], ["Cl", "2i", 0.2546, 0.8866, 0.4481]], "relaxed_in": "r²SCAN+rVV10", "starting_structure": "a measured one from the Crystallography Open Database"}, "values": {"r²SCAN_gap_without_the_coupling_eV": 2.85, "r²SCAN_gap_with_the_coupling_eV": 2.85, "valence_top_at": "zone-boundary point k = (0.5, 0.5, 0)", "conduction_bottom_at": "near k = (0.08, 0.46, 0.17)", "valence_spin_splitting_meV": 0, "valence_spin_splitting_coefficient_α_eV_Å": 0, "conduction_spin_splitting_meV": 0, "conduction_spin_splitting_coefficient_α_eV_Å": 0}, "ground_state": {"method": "r²SCAN+rVV10", "program": "dft", "energy_above_hull_meV_per_atom": 261, "magnetic_order": "none"}, "notes_on_the_results": {"notes": ["Without the coupling, neither edge is a threefold level that lies clear of the other bands, so no split-off energy is given.", "The remaining notes are on the crystal's structure and ground state.", "Its volume ends 6% smaller than in the measured structure from which it began. The calculation leaves out thermal and zero-point expansion."]}, "run_times": {"this_property": ["r²SCAN single point, 2 runs (64 atoms): 12 s (18 k-points) and 18 s (60 k-points) on 16 vCPUs.", "r²SCAN single point with band energies, 2 runs (64 atoms, 18 k-points): 23 s (bands at 95 k-points) and 85 s (bands at 83 k-points) on 16 vCPUs.", "r²SCAN+SOC single point with band energies (64 atoms, 18 k-points, with a search for the band edges over many further k-points): 50 s on 16 vCPUs (Intel Xeon).", "Together these used 50 vCPU-minutes."]}}